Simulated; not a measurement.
{"formula": "C24H28Nd2O26", "space_group": "P-1", "property": "electric field gradients and quadrupole couplings", "method": {"name": "r²SCAN+rVV10", "program": "our DFT code", "known_error": "In our tests on 74 crystals, 83 quadrupole couplings of various elements lay typically 10% from the measured ones, and within 25% four times in five, though small ones can be far off."}, "notes": ["The gradients are for atoms at rest. Vzz is the tensor's principal value of largest size. A coupling is the size of eQVzz/h, for the isotope's tabulated quadrupole moment Q (Stone, IAEA, INDC(NDS)-0833, 2021). A site's number counts its element's sites in the structure's order.", "Our tests had no ²H. Where water or a CH₃, NH₃ or NH₄ group turns, a measured coupling is an average, and can be far smaller.", "Any hyperfine field from the 4f moments of Nd is left out.", "The remaining notes are on the crystal's structure and ground state.", "Nd is calculated as trivalent, with its 4f electrons held in the core, so their moment and levels are left out. Its PAW file is pslibrary's, regenerated with an added f projector that was set by agreement with VASP.", "The gap in r²SCAN+rVV10 is usually too narrow, but the 4f levels that are left out, above all Pr's and Tb's, can really lie inside a wide gap, and make the real one narrower still."], "caution": "Some of these results are doubtful; see the notes after them.", "structure": {"cell": {"a": 7.926, "b": 9.677, "c": 10.846, "alpha": 74.76, "beta": 74.22, "gamma": 75.6}, "sites": [["Nd", "2i", 0.0429, 0.297, 0.1421], ["H", "2i", 0.0225, 1.017, 0.7427], ["H", "2i", -0.0129, 0.4605, 0.7204], ["H", "2i", 0.0869, 0.1452, 0.5188], ["H", "2i", 0.1449, 0.9734, 0.1398], ["H", "2i", 0.1843, 0.7705, 0.5399], ["H", "2i", 0.2398, 0.79, 0.9691], ["H", "2i", 0.2296, 0.5566, 0.0878], ["H", "2i", 0.2607, 0.4547, 0.4095], ["H", "2i", 0.3186, 0.6639, 0.89], ["H", "2i", 0.3099, 0.0248, 0.9521], ["H", "2i", 0.3326, 0.4379, 0.1905], ["H", "2i", 0.3695, 0.9649, 0.7381], ["H", "2i", 0.4627, 0.8923, 0.9344], ["H", "2i", 0.447, 0.7866, 0.2201], ["C", "2i", 0.2154, 0.3299, 0.8592], ["C", "2i", 0.2272, 0.4047, 0.6164], ["C", "2i", 0.2785, 0.1394, 0.3157], ["C", "2i", 0.3107, 0.3346, 0.7215], ["C", "2i", 0.3171, 0.0481, 0.5464], ["C", "2i", 0.327, 0.4033, 0.4897], ["C", "2i", 0.3914, 0.6594, 0.6716], ["C", "2i", 0.3915, 0.0675, 0.4107], ["C", "2i", 0.4077, 0.7264, 0.4289], ["C", "2i", 0.4265, 0.9806, 0.6337], ["C", "2i", 0.4922, 0.6601, 0.5351], ["C", "2i", 0.4904, 0.2679, 0.698], ["O", "2i", 0.0333, 0.0357, 0.171], ["O", "2i", 0.0537, 0.4707, 0.63], ["O", "2i", 0.1112, 0.4431, 0.8948], ["O", "2i", 0.1149, 0.1942, 0.3592], ["O", "2i", 0.1414, 0.0936, 0.595], ["O", "2i", 0.2145, 0.6986, 0.9592], ["O", "2i", 0.223, 0.7093, 0.6885], ["O", "2i", 0.2389, 0.2135, 0.9441], ["O", "2i", 0.2216, 0.4673, 0.1575], ["O", "2i", 0.2332, 0.7873, 0.444], ["O", "2i", 0.3379, 0.1501, 0.1936], ["O", "2i", 0.3412, 0.9194, 0.9845], ["O", "2i", 0.4676, 0.6136, 0.7665]], "relaxed_in": "r²SCAN+rVV10", "starting_structure": "a measured one from the Crystallography Open Database"}, "values": {"sites": {"Nd": {"Vzz_1e21_V_per_m2": null}, "H1": {"Vzz_1e21_V_per_m2": 3.25, "asymmetry": 0.15, "isotope": "2H", "quadrupole_coupling_size_MHz": 0.224, "highest_NQR_line_MHz": 0.177}, "H2": {"Vzz_1e21_V_per_m2": 3.79, "asymmetry": 0.1, "isotope": "2H", "quadrupole_coupling_size_MHz": 0.262, "highest_NQR_line_MHz": 0.203}, "H3": {"Vzz_1e21_V_per_m2": 2.88, "asymmetry": 0.18, "isotope": "2H", "quadrupole_coupling_size_MHz": 0.199, "highest_NQR_line_MHz": 0.158}, "H4": {"Vzz_1e21_V_per_m2": 4.0, "asymmetry": 0.12, "isotope": "2H", "quadrupole_coupling_size_MHz": 0.276, "highest_NQR_line_MHz": 0.215}, "H5": {"Vzz_1e21_V_per_m2": 2.99, "asymmetry": 0.17, "isotope": "2H", "quadrupole_coupling_size_MHz": 0.207, "highest_NQR_line_MHz": 0.164}, "H6": {"Vzz_1e21_V_per_m2": 2.98, "asymmetry": 0.11, "isotope": "2H", "quadrupole_coupling_size_MHz": 0.206, "highest_NQR_line_MHz": 0.16}, "H7": {"Vzz_1e21_V_per_m2": 3.02, "asymmetry": 0.12, "isotope": "2H", "quadrupole_coupling_size_MHz": 0.209, "highest_NQR_line_MHz": 0.163}, "H8": {"Vzz_1e21_V_per_m2": 2.9, "asymmetry": 0.05, "isotope": "2H", "quadrupole_coupling_size_MHz": 0.2, "highest_NQR_line_MHz": 0.153}, "H9": {"Vzz_1e21_V_per_m2": 2.46, "asymmetry": 0.11, "isotope": "2H", "quadrupole_coupling_size_MHz": 0.17, "highest_NQR_line_MHz": 0.132}, "H10": {"Vzz_1e21_V_per_m2": 3.47, "asymmetry": 0.14, "isotope": "2H", "quadrupole_coupling_size_MHz": 0.24, "highest_NQR_line_MHz": 0.188}, "H11": {"Vzz_1e21_V_per_m2": 3.11, "asymmetry": 0.12, "isotope": "2H", "quadrupole_coupling_size_MHz": 0.215, "highest_NQR_line_MHz": 0.168}, "H12": {"Vzz_1e21_V_per_m2": 2.87, "asymmetry": 0.06, "isotope": "2H", "quadrupole_coupling_size_MHz": 0.198, "highest_NQR_line_MHz": 0.152}, "H13": {"Vzz_1e21_V_per_m2": 3.59, "asymmetry": 0.13, "isotope": "2H", "quadrupole_coupling_size_MHz": 0.248, "highest_NQR_line_MHz": 0.194}, "H14": {"Vzz_1e21_V_per_m2": 2.83, "asymmetry": 0.08, "isotope": "2H", "quadrupole_coupling_size_MHz": 0.196, "highest_NQR_line_MHz": 0.15}, "C1": {"Vzz_1e21_V_per_m2": 3.96, "asymmetry": 0.51}, "C2": {"Vzz_1e21_V_per_m2": -3.06, "asymmetry": 0.19}, "C3": {"Vzz_1e21_V_per_m2": 3.65, "asymmetry": 0.45}, "C4": {"Vzz_1e21_V_per_m2": 1.33, "asymmetry": 0.93}, "C5": {"Vzz_1e21_V_per_m2": -3.24, "asymmetry": 0.14}, "C6": {"Vzz_1e21_V_per_m2": 2.45, "asymmetry": 0.1}, "C7": {"Vzz_1e21_V_per_m2": 3.66, "asymmetry": 0.52}, "C8": {"Vzz_1e21_V_per_m2": 1.48, "asymmetry": 0.59}, "C9": {"Vzz_1e21_V_per_m2": -3.12, "asymmetry": 0.07}, "C10": {"Vzz_1e21_V_per_m2": 2.28, "asymmetry": 0.0}, "C11": {"Vzz_1e21_V_per_m2": 1.35, "asymmetry": 0.75}, "C12": {"Vzz_1e21_V_per_m2": 2.08, "asymmetry": 0.1}, "O1": {"Vzz_1e21_V_per_m2": -14.0, "asymmetry": 0.78, "Vzz_axis": "at 87° to the line to its nearest atom, an H", "isotope": "17O", "quadrupole_coupling_size_MHz": 8.65, "highest_NQR_line_MHz": 2.37}, "O2": {"Vzz_1e21_V_per_m2": 15.7, "asymmetry": 0.68, "Vzz_axis": "at 41° to the line to its nearest atom, an H", "isotope": "17O", "quadrupole_coupling_size_MHz": 9.73, "highest_NQR_line_MHz": 2.72}, "O3": {"Vzz_1e21_V_per_m2": -11.0, "asymmetry": 0.92, "Vzz_axis": "at 89° to its shortest bond (to C)", "isotope": "17O", "quadrupole_coupling_size_MHz": 6.79, "highest_NQR_line_MHz": 1.82}, "O4": {"Vzz_1e21_V_per_m2": -9.91, "asymmetry": 0.94, "Vzz_axis": "at 89° to its shortest bond (to C)", "isotope": "17O", "quadrupole_coupling_size_MHz": 6.13, "highest_NQR_line_MHz": 1.64}, "O5": {"Vzz_1e21_V_per_m2": 14.0, "asymmetry": 0.8, "Vzz_axis": "at 54° to the line to its nearest atom, an H", "isotope": "17O", "quadrupole_coupling_size_MHz": 8.69, "highest_NQR_line_MHz": 2.38}, "O6": {"Vzz_1e21_V_per_m2": -10.5, "asymmetry": 0.88, "Vzz_axis": "at 89° to the line to its nearest atom, an H", "isotope": "17O", "quadrupole_coupling_size_MHz": 6.49, "highest_NQR_line_MHz": 1.75}, "O7": {"Vzz_1e21_V_per_m2": -11.2, "asymmetry": 0.96, "Vzz_axis": "at 88° to its shortest bond (to C)", "isotope": "17O", "quadrupole_coupling_size_MHz": 6.9, "highest_NQR_line_MHz": 1.84}, "O8": {"Vzz_1e21_V_per_m2": -11.3, "asymmetry": 0.67, "Vzz_axis": "at 88° to its shortest bond (to C)", "isotope": "17O", "quadrupole_coupling_size_MHz": 7.02, "highest_NQR_line_MHz": 1.96}, "O9": {"Vzz_1e21_V_per_m2": -11.8, "asymmetry": 0.82, "Vzz_axis": "at 88° to the line to its nearest atom, an H", "isotope": "17O", "quadrupole_coupling_size_MHz": 7.33, "highest_NQR_line_MHz": 2.0}, "O10": {"Vzz_1e21_V_per_m2": 14.2, "asymmetry": 0.66, "Vzz_axis": "at 54° to the line to its nearest atom, an H", "isotope": "17O", "quadrupole_coupling_size_MHz": 8.78, "highest_NQR_line_MHz": 2.46}, "O11": {"Vzz_1e21_V_per_m2": -10.9, "asymmetry": 0.81, "Vzz_axis": "at 87° to its shortest bond (to C)", "isotope": "17O", "quadrupole_coupling_size_MHz": 6.74, "highest_NQR_line_MHz": 1.84}, "O12": {"Vzz_1e21_V_per_m2": -13.4, "asymmetry": 0.76, "Vzz_axis": "at 88° to the line to its nearest atom, an H", "isotope": "17O", "quadrupole_coupling_size_MHz": 8.28, "highest_NQR_line_MHz": 2.28}, "O13": {"Vzz_1e21_V_per_m2": -11.3, "asymmetry": 0.81, "Vzz_axis": "at 88° to its shortest bond (to C)", "isotope": "17O", "quadrupole_coupling_size_MHz": 6.97, "highest_NQR_line_MHz": 1.9}}}, "ground_state": {"method": "r²SCAN+rVV10", "program": "our DFT code", "energy_above_hull_meV_per_atom": 114, "magnetic_order_without_4f_moments": "none"}, "notes_on_the_results": {"notes": ["In 10²¹ V/m², Vzz comes out as −4.35 (asymmetry 0.81) at Nd. That isn't given as a value, since the 4f electrons are frozen as a round shell, which leaves out their own gradient.", "By Löwdin's projections, O10's p orbital along the axis of Vzz holds 1.35 electrons, and the two across it 1.76 each on average; O2's p orbital along the axis of Vzz holds 1.32 electrons, and the two across it 1.76 each on average; O5's p orbital along the axis of Vzz holds 1.35 electrons, and the two across it 1.75 each on average. These counts move charge from anions to cations, so they compare only between sites with like neighbours, and to about 0.03 electron. In our tests such counts followed large changes of a gradient, but not always those of about 10%.", "Where the asymmetry is near 1, Vzz's sign and axis say little."]}, "run_times": {"this_property": ["Our DFT code, r²SCAN+rVV10 single point with electric field gradients (80 atoms, 60 k-points): 51 s on 16 vCPUs (AMD EPYC).", "Our DFT code, r²SCAN+rVV10 single point (80 atoms, 60 k-points): 73 s on 16 vCPUs (AMD EPYC).", "Together these used 33 vCPU-minutes."]}}